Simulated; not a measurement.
{"property": "XPS core-level shifts at a defect", "host": "SiGe, ordered as zinc blende (the real alloy is random)", "formula": "SiGe", "space_group": "F-43m", "defect": "Nb on a site of Si", "symbol": "Nb_Si(+1)", "charge": 1, "series": ["Core-level shifts of the host's atoms around a guest on a site of Si in SiGe, ordered as zinc blende (the real alloy is random)"], "method": "Every value is calculated by DFT, and not measured, in the plane-wave PAW program VASP 6.6.1. The cell has 216 sites, on a lattice from r²SCAN in our DFT code, with one mean-value k-point, a cutoff of 410 eV, a finer grid for the density than usual and the PAW files Ge_GW, Nb_sv and Si_GW. The Ge that gets a hole has Ge_d_GW instead, whose d shell is in the valence, both with the hole and without, but not in the relaxation or the table of atoms. The start is the lowest state of this charge in an earlier search of many sites, shapes and spins, in r²SCAN and HSE06. Its relaxation is in the meta-GGA r²SCAN, as a closed shell. That state's bonds, charges and core levels are used to choose at most three atoms, within 5.5 Å of the defect. On that structure, r²SCAN, the screened hybrid HSE06 and the GGA PBEsol give each one's binding energy as the difference of two total energies (ΔSCF), without and with a whole core hole. Its electron leaves the cell, the valence electrons relax, and the atoms and the other core electrons are held. The hole has no spin, and there is no spin–orbit coupling. Such an energy holds a constant of the PAW file, so only its shift is given, from a reference in the same supercell. Our own code aligns each cell with the perfect one by its far atoms' core levels, and takes out the potential of a charged defect's images, as Kumagai and Oba's point charges (Phys. Rev. B 89, 195205) in the crystal's calculated static permittivity. Bader charges are from critic2, with the smooth valence density summed in the whole density's basins, so they can differ from all-electron ones. The warm-ups start from neutral atoms' density, which in a charged cell draws a harmless warning from VASP's mixer (BRMIX).", "definitions": "A positive shift is to a higher binding energy. It's that between two peaks of one sample, with one Fermi level, in the limit of few defects. A defect that moves the Fermi level also moves all the peaks together, which isn't counted. A charged defect's own potential is counted, with no screening by free carriers or by a nearby defect of the other sign. The initial-state part is from the Kohn–Sham core level in the ground state, and the screening part is the rest, which is negative where the electrons screen the hole better than at the reference. The final state is the one that an SCF with a closed shell reached, and there are no satellites, widths or intensities. Few atoms lie beside a dilute defect, so a shift doesn't show that its peak could be seen. A small v is a vacancy.", "lab_check": "This method missed its lab check, whose mark was a mean miss of 25%. On 36 shifts of a host's atom with one or two known bonds changed, r²SCAN's mean miss was 0.63 eV, or 56% of the measured shifts' mean size (59% in HSE06 and 52% in PBEsol). Of the 34 that were measured at 0.3 eV or more, it gave 33 the right sign and 1 almost no shift, but it gave the smaller shift of Si–H in silicon the wrong sign. All are lines of O, C, Si, Ge or As, so no metal's line was checked, and none was measured at a lone defect in a bulk crystal. They are of the same bond at a surface, at an interface or in a film, where its strain, screening and charge differ. Our shift was too large in 13 of the 14 where our defect was charged (mostly O–H), and too small in 15 of the 22 where it was neutral. On 6 shifts between two forms of a guest, mostly in heavily doped or implanted samples, r²SCAN's mean miss was 2.55 eV (89%), with every sign right. Most of that miss is from two shifts in SiO₂ between forms of opposite charge, which it made about 2.5 times too large.", "known_error": "In our tests in r²SCAN, a cell about twice as large moved 35 shifts at 16 charged defects by a mean 0.02 eV (1.5% of their mean size) and at most 0.08, and 12 shifts at 6 neutral ones by a mean 0.04 eV (6%) and at most 0.15, at a deep defect in silicon. A cutoff of 600 eV with harder PAW files for the light elements moved 20 shifts by a mean 0.01 eV (0.7%). Like atoms' core levels in the perfect cells differ by up to 0.04 eV, and mostly by under 0.01, so a shift of under 0.1 eV means little. Searching 47 defects again, with three times the random moves, found a state that was over 0.1 eV lower at 5 of their 154 stable charges (3%), all in oxides.", "notes": ["Nb's own line isn't given, as this defect is the reference for Nb's other forms in this crystal.", "With one k-point, atoms that should be alike beside a deep defect in silicon can differ in their places and shifts, and the most shifted of them is the one given. This host's narrow gap probably gives it the same error.", "In our tests on a few gas molecules, the frozen core of this PAW file for Si made Si 2p shifts about 10% larger than all-electron ΔSCF's in PySCF with bonds to F or Cl, and about 20% with bonds to O."], "lines": [{"line": "Ge 2p", "atom": "Ge5", "which": "the Ge whose bonds the defect changes most, or one of several such, which is on or near a site of its own, 2.8 Å from the nearest part of the defect", "neighbours_in_r²SCAN": "3 Si at 2.47 Å and 1 Nb at 2.82 Å", "against": "the line of Ge in the perfect crystal", "shift_eV": {"r²SCAN": 0.06, "HSE06": 0.12, "PBEsol": 0.06}, "agreement_between_methods": "The three methods don't settle the sign, as at least one is within 0.1 eV of zero. They span 0.06 eV.", "parts_in_r²SCAN_eV": {"initial_state": 0.12, "screening": -0.06}, "alignment_and_images_included_in_r²SCAN_eV": 0.19, "reference_sites_in_r²SCAN": [{"neighbours": "4 Si at 2.40 Å", "Bader_charge_e": -0.35}]}, {"line": "Si 2p", "atom": "Si6", "which": "of the Si at and around the defect, the one with the largest initial-state shift, which is on or near a site of its own, 3.2 Å from the nearest part of the defect", "neighbours_in_r²SCAN": "4 Ge at 2.41 to 2.49 Å and 1 Nb at 3.17 Å", "against": "the line of Si in the perfect crystal", "shift_eV": {"r²SCAN": 0.33, "HSE06": 0.36, "PBEsol": 0.31}, "agreement_between_methods": "The three methods agree on the sign. They span 0.05 eV, or 15% of their mean size.", "parts_in_r²SCAN_eV": {"initial_state": 0.41, "screening": -0.08}, "alignment_and_images_included_in_r²SCAN_eV": 0.19, "reference_sites_in_r²SCAN": [{"neighbours": "4 Ge at 2.40 Å", "Bader_charge_e": 0.35}]}], "structure_in_r²SCAN": {"shape": "One Nb lies 0.90 Å from a 4-fold site of Si, with 4 Ge at 2.49 to 2.82 Å and 3 Si at 3.17 Å.", "largest_force_eV_per_Å": 0.03, "triplet_above_the_closed_shell_at_this_structure_and_k_point_eV": 0.63, "primitive_cell_Å": ["2.7734 -2.7734 0.0000", "-2.7734 0.0000 -2.7734", "2.7734 2.7734 0.0000"], "supercell_matrix": [[3, 6, 3], [3, 0, 3], [3, 0, -3]], "nearest_image_Å": 16.6}, "run_times": ["r²SCAN relaxation in VASP, with core levels and a triplet's single point (216 atoms): 1,586 s on 16 vCPUs (AMD EPYC).", "r²SCAN relaxation of the perfect cell in VASP, with core levels (216 atoms): 697 s on 16 vCPUs (AMD EPYC).", "r²SCAN single point in VASP, and its Bader charges in critic2, 2 runs (216 atoms): 859 to 3,257 s each on 16 vCPUs (AMD EPYC).", "r²SCAN single points without a core hole and with each, in VASP, from a semilocal warm-up, 4 runs (216 atoms): 925 to 1,579 s each on 16 vCPUs (AMD EPYC, Intel Xeon).", "HSE06 single point without a core hole, in VASP, from a semilocal warm-up, 4 runs (216 atoms): 1,518 to 2,191 s each on 16 vCPUs (AMD EPYC, Intel Xeon).", "HSE06 single point with a core hole, in VASP, from a semilocal warm-up, 4 runs (216 atoms): 1,538 to 1,748 s each on 16 vCPUs (AMD EPYC).", "PBEsol single points without a core hole and with each, in VASP, from a semilocal warm-up, 4 runs (216 atoms): 280 to 970 s each on 16 vCPUs (AMD EPYC, Intel Xeon).", "PBEsol single point without a core hole, in VASP, from a semilocal warm-up (216 atoms): 227 s on 16 vCPUs (Intel Xeon)."]}